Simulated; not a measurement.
{"formula": "CdZn3Se4", "space_group": "P-4m2", "property": "point defect", "of": {"defect": "Cd on Zn's site", "site": ["Zn", "2f", 0.5, 0.5, 0.2616]}, "method": {"name": "DD-RSH-CAM supercell at one k-point, with the atoms held where r²SCAN+rVV10 left them after a search in PBEsol, and corrected for its size", "program": "VASP 6.6.1, with our DFT code for the band gap and the permittivities, and pydefect 0.10.1 for the correction", "known_error": "This sort of defect wasn't checked systematically, but donors' levels deeper than 0.1 eV were 0.4 eV from measured ones on average, and anion vacancies' 0.2 eV."}, "notes": ["Charges from +2 to −2 were calculated, in a supercell of 64 atoms whose images lie 11.5 Å apart. There, at one mean-value k-point, away from Γ, VASP relaxed 16 defect structures with PBEsol, and then, with r²SCAN+rVV10, the best at each charge that the defect held. A relaxation stops, often at its first step in the second functional, once it is predicted to gain under 4 meV more in the first or 8 meV in the second, and that gain is counted. One that runs out of steps may have up to 50 meV left. The size correction (after Kumagai and Oba) uses a static permittivity of 9.5 to 9.6 by axis. Of two sites it is on the one that is lowest at a charge of 0, by 0.01 eV in PBEsol. Its other charges were started only there, and on another site its levels may differ.", "An electron that might trap itself beside it wasn't sought. Only the nearest neighbours are listed, so longer bonds may be left out.", "The remaining notes are on the crystal's structure and ground state.", "The gap in r²SCAN+rVV10 is typically 20 to 30% too narrow, by our tests."], "structure": {"cell": {"a": 4.051, "c": 11.604}, "sites": [["Cd", "1a", 0, 0, 0], ["Zn", "1d", 0, 0, 0.5], ["Zn", "2f", 0.5, 0.5, 0.2616], ["Se", "2g", 0, 0.5, 0.1432], ["Se", "2g", 0, 0.5, 0.6192]], "relaxed_in": "r²SCAN+rVV10", "starting_structure": "a calculated one from the Alexandria database"}, "values": {"host_band_gap_eV": 2.69, "stable_charges": [0], "transition_levels": []}, "ground_state": {"method": "r²SCAN+rVV10", "program": "our DFT code", "energy_above_hull_meV_per_atom": 10, "magnetic_order": "none"}, "notes_on_the_results": {"notes": ["VASP then ran DD-RSH-CAM on two of the defect's structures and on the perfect cell, with the atoms held. Those are the states that were stable in r²SCAN or might become so, and the hybrid hasn't tested any other charge. The valence-band top is the perfect cell's highest level, moved by r²SCAN's step from its k-point to the true top, and the gap of 2.7 eV is DD-RSH-CAM's by our DFT code. DD-RSH-CAM's share of exact exchange falls from 100% at short range to 16% at long range, which is the inverse of the crystal's electronic permittivity, and is half way between at 0.4 Å.", "The defect is neutral at every Fermi level, with no level found in the gap. No positive state was found to be stable in the gap (though the crossing (+2/0) lies only 0.42 eV inside the valence band). No negative state was found to be stable in the gap.", "Counting from the valence-band top, the study from r²SCAN+rVV10's energies, in HSE06's gap of 2.1 eV, has no level in the gap.", "At a charge of 0, it has 4 Se at 2.61 Å, where Zn had 4 Se at 2.45 Å."]}, "run_times": {"this_property": ["Our DFT code, r²SCAN DFPT permittivity and Born charges with their ground state (8 atoms, 100 k-points, 324-point k-mesh for the density and further k-points of its own for the field's response): 48 s on 16 vCPUs (AMD EPYC).", "Our DFT code, RPA@r²SCAN dielectric matrix at one q-point with its ground state (8 atoms, 4 k-points, 795 empty bands, 150 eV screening cutoff): 15 s on 16 vCPUs (AMD EPYC).", "Our DFT code, DD-RSH-CAM single point (8 atoms, 50 k-points): 56 s on 16 vCPUs (AMD EPYC).", "Our DFT code, r²SCAN single point, 2 runs (8 atoms): 9 s (50 k-points) and 14 s (196 k-points) on 4 vCPUs (AMD EPYC).", "Our DFT code, r²SCAN single point with band energies, 3 runs (8 atoms): from 7 s (50 k-points, bands at 3 k-points) to 16 s (50 k-points, bands at 58 k-points) on 4 vCPUs (AMD EPYC), summing to 33 s.", "Our DFT code, HSE06 single point (8 atoms, 50 k-points): 25 s on 16 vCPUs (AMD EPYC).", "Our DFT code, r²SCAN DFPT Γ-point phonons, permittivity and Born charges with their ground state (8 atoms, 100 k-points, 324-point k-mesh for the density and further k-points of its own for the field's response): 54 s on 16 vCPUs (AMD EPYC).", "pydefect, finite-size charge corrections, 15 runs: 2 to 3 s each on 4 vCPUs, summing to 42 s.", "Its runs, timed or not, include those on the perfect crystal, and the semilocal search for the defect's structures."]}}